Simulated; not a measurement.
{"formula": "Ba3In2O5F2", "space_group": "I4/mmm", "property": "band gap", "method": {"name": "HSE06, without phonons or spin–orbit coupling, but for the values that name the coupling", "program": "dft", "known_error": "In our tests on 31 oxides and halides of Zn, Cd, Ga, In, Ge, Sn or Sb, HSE06's gap was nearly always narrower than the measured one, by 0.55 eV on average."}, "notes": ["Coordinates of k are in the reciprocal axes of the conventional cell."], "values": {"band_gap_eV": 3.22, "gap_type": "indirect", "valence_top_at": "zone-boundary point k = (0.5, 0.5, 0.5)", "conduction_bottom_at": "Γ", "least_direct_gap_eV": 4.29, "least_direct_gap_at": "Γ", "band_gap_with_spin_orbit_eV": 3.22}, "structure": {"cell": {"a": 4.2, "c": 22.723}, "sites": [["Ba", "2a", 0, 0, 0], ["Ba", "4e", 0, 0, 0.1765], ["In", "4e", 0, 0, 0.4081], ["O", "2b", 0, 0, 0.5], ["O", "8g", 0, 0.5, 0.1039], ["F", "4e", 0, 0, 0.2961]], "relaxed_in": "r²SCAN", "starting_structure": "a calculated one from the Materials Project"}, "ground_state": {"method": "r²SCAN", "program": "dft", "energy_above_hull_meV_per_atom": 10, "band_gap_eV": 2.43, "magnetic_order": "none"}, "notes_on_the_results": {"notes": ["Spin–orbit coupling doesn't change the gap in r²SCAN on this structure, and so is taken not to change HSE06's."]}, "run_times": {"this_property": ["HSE06 single point with band energies (12 atoms, 49 k-points, bands at 2 k-points): 65 s on 16 vCPUs (Intel Xeon).", "r²SCAN+SOC single point with band energies (12 atoms, 49 k-points, with a search for the band edges): 50 s on 16 vCPUs (AMD EPYC).", "Together these used 31 vCPU-minutes.", "Of these, the runs added for a study of the band edges with spin–orbit coupling used 13 vCPU-minutes."]}}